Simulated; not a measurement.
{"formula": "K2CeNb5O15", "space_group": "P4/mbm", "property": "magnetic ground state among collinear orders", "method": {"name": "r²SCAN+U (U = 1 eV on Ce)", "program": "dft", "known_error": "On oxides and halides of Ce and uranium we have tested it on only two measured magnets, which are too few to give its error."}, "notes": ["The moments are spins alone, and a site's is that within a sphere whose radius is about 0.4 of its atom's shortest bond.", "The electrons with a U may settle in several states, and this is the lowest that a search found in this cell. The moment on Ce is the spin alone, without the orbital moment, which opposes the spin and is usually larger.", "In our tests on UO₂, CeO₂ and CeF₃, the gap in r²SCAN+U was about 1 to 3 eV too narrow (against the measured gaps in Chen and Kaltsoyannis, J. Phys. Chem. C 126, 11426, 2022; Lukens et al., Chemical Science, 2023; and Itoh et al., Journal of Luminescence, 2009)."], "caution": "Some of these results are doubtful; see the notes after them.", "values": {"magnetic_order": "ferromagnetic", "kind_of_order_is_decided_in_this_method": false, "net_moment_μB_per_formula_unit": 1.0, "magnetisation_T": 0.037, "site_moments_μB": {"Ce": 0.94}, "list_of_orders": [{"order": "spins opposed in all of the Ce–Ce pairs at 3.92 Å and half at 8.91 Å", "energy_meV_per_magnetic_atom": -1.1}, {"order": "spins opposed in all of the Ce–Ce pairs at 3.92 Å and none at 8.91 Å", "energy_meV_per_magnetic_atom": -0.8}, {"order": "spins opposed in all of the Ce–Ce pairs at 3.92 Å and all at 8.91 Å", "energy_meV_per_magnetic_atom": -0.8}, {"order": "spins opposed in none of the Ce–Ce pairs at 3.92 Å and half at 8.91 Å", "energy_meV_per_magnetic_atom": -0.1}, {"order": "parallel spins", "energy_meV_per_magnetic_atom": 0}]}, "structure": {"cell": {"a": 12.607, "c": 3.916}, "sites": [["K", "4g", 0.1708, 0.6708, 0], ["Ce", "2a", 0, 0, 0], ["Nb", "2c", 0, 0.5, 0.5], ["Nb", "8j", 0.0763, 0.214, 0.5], ["O", "2d", 0, 0.5, 0], ["O", "4h", 0.2836, 0.7836, 0.5], ["O", "8i", 0.0791, 0.1925, 0], ["O", "8j", 0.0016, 0.6574, 0.5], ["O", "8j", 0.0602, 0.867, 0.5]], "relaxed_in": "r²SCAN+U (U = 1 eV on Ce)", "starting_structure": "a calculated one from the Materials Project"}, "ground_state": {"method": "r²SCAN+U", "program": "dft", "energy_above_hull_meV_per_atom": 0}, "notes_on_the_results": {"notes": ["By their coarse meshes of k-points, the list's energies can be several meV off.", "The magnetic order is undecided, since the lowest states are too close to rank with confidence. One of them has opposed spins and no net moment, and the values are for another.", "No state is clearly lower than this one, of those found from seven collinear starts. The list's distances and energies, per Ce, are from rougher runs with fewer k-points, on the structure relaxed from parallel spins. With the full k-points, and relaxed only where that promised a gain, the best other state (spins opposed in all of the pairs at 3.92 Å and none at 8.91 Å) lies 0.8 meV per Ce lower. That is so slight that parallel spins are shown by convention. The gap depends on the order: in r²SCAN+U and on the same k-points, another state, with opposed spins and no net moment, has a gap that is 0.05 eV wider. The list leaves out further states, from 0.0 up."]}}